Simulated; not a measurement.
{"material": "amorphous Sb₃₇Ge₃₀Se₃₃", "nominal_atomic_percent": {"Ge": 30.0, "Sb": 37.0, "Se": 33.0}, "how_its_cells_were_made": "A learned potential (a NEP) cooled 6 melts of about 100 atoms (starting temperature 1200 K) at 0.7 K/ps, under 0.3 GPa, and another, PET-MAD, annealed them. VASP, in r²SCAN+rVV10 without spin, then relaxed each glass's atoms and volume at 0 K. The melts were cooled under a load, which was chosen to bring six trial glasses near their measured densities. So fast a quench leaves more disorder than a real glass has, and the composition may really crystallise or unmix.", "cell": "Number 6 of 6. One cell's values scatter about the glass's.", "atoms_in_the_cell": {"Ge": 31, "Sb": 38, "Se": 34}, "structure": {"method": "A learned potential's quench, last relaxed in r²SCAN+rVV10 by our DFT code.", "cubic_cell_side_angstrom": 14.456, "positions_angstrom": {"Ge": [[5.62, 5.9, 11.26], [4.41, 0.93, 13.32], [13.88, 9.08, 2.96], [6.14, 4.09, 12.84], [7.81, 13.31, 2.74], [12.42, 4.43, 8.47], [13.4, 0.46, 8.57], [3.6, 3.87, 3.79], [8.72, 7.06, 9.0], [6.22, 2.59, 1.64], [8.45, 2.26, 0.65], [6.3, 11.03, 5.31], [13.07, 6.8, 8.59], [4.69, 4.0, 0.35], [12.15, 7.39, 2.38], [12.35, 14.15, 12.2], [8.38, 4.86, 3.26], [10.33, 4.29, 7.03], [1.29, 12.07, 10.47], [3.66, 11.83, 7.72], [4.75, 5.03, 9.15], [1.98, 6.16, 10.33], [10.73, 10.32, 4.38], [3.57, 2.82, 9.63], [4.18, 6.27, 1.08], [12.32, 13.37, 6.94], [7.36, 7.72, 11.02], [2.61, 2.86, 7.25], [0.06, 8.35, 13.74], [5.24, 9.68, 12.99], [11.82, 1.12, 10.31]], "Sb": [[13.73, 4.52, 12.96], [10.05, 1.64, 6.67], [10.21, 12.44, 8.41], [2.4, 2.84, 14.12], [9.29, 13.79, 0.04], [8.62, 6.32, 0.8], [9.84, 6.3, 5.22], [10.99, 8.54, 9.06], [6.01, 11.93, 14.26], [9.13, 8.58, 12.86], [13.0, 3.19, 0.93], [7.67, 0.96, 5.18], [7.78, 12.81, 6.81], [1.62, 7.83, 3.82], [9.67, 10.95, 11.18], [8.14, 13.24, 11.88], [5.7, 1.36, 7.37], [6.3, 3.36, 4.16], [5.7, 13.3, 8.78], [8.67, 4.36, 9.14], [1.5, 14.39, 9.16], [1.5, 6.83, 1.11], [1.97, 12.18, 13.12], [12.23, 6.8, 14.19], [13.86, 11.16, 7.23], [6.59, 9.19, 3.31], [6.17, 7.89, 0.45], [14.11, 0.5, 0.82], [3.93, 12.1, 1.96], [0.16, 5.63, 5.07], [11.83, 0.44, 4.71], [11.63, 3.74, 10.98], [12.1, 11.47, 12.7], [1.06, 4.17, 1.96], [9.3, 0.44, 9.68], [14.26, 2.72, 7.42], [6.55, 4.81, 7.25], [1.55, 13.09, 6.62]], "Se": [[14.1, 7.67, 6.64], [2.95, 4.86, 5.95], [0.14, 0.43, 12.68], [2.87, 10.55, 9.57], [12.11, 5.48, 3.83], [2.86, 9.67, 13.05], [11.16, 1.01, 13.82], [6.0, 9.65, 10.7], [13.77, 2.19, 4.94], [9.76, 3.01, 2.58], [13.03, 10.99, 4.14], [4.1, 9.65, 2.7], [3.63, 1.16, 5.81], [5.52, 0.36, 1.08], [13.56, 11.3, 9.88], [1.37, 3.85, 10.26], [14.44, 7.42, 10.52], [10.95, 11.84, 0.5], [10.09, 9.57, 6.48], [8.52, 4.31, 13.54], [11.14, 7.53, 11.6], [9.72, 12.53, 4.22], [6.25, 1.88, 11.94], [7.7, 10.94, 1.68], [3.45, 6.39, 12.27], [10.15, 8.69, 2.63], [5.39, 12.95, 4.03], [4.25, 13.16, 12.21], [4.64, 6.16, 3.41], [2.13, 0.89, 1.42], [7.45, 7.3, 6.91], [4.55, 9.99, 6.52], [3.32, 6.87, 8.57], [14.29, 10.19, 0.9]]}}, "density": {"method": "The volume that VASP's r²SCAN+rVV10 gave after the learned potential's quench.", "known_error": "It was about 4% under the measured density in 32 chalcogenide glasses and films.", "g_per_cm3": 5.26}, "thermal_conductivity": {"method": "Calculated by the harmonic theory of Allen and Feldman, in r²SCAN+rVV10 without spin, by our plane-wave PAW DFT code. That relaxed the cell's atoms again at its volume, to 0.003 eV/Å, and found its force constants by perturbation theory, at 300 eV and Γ. They were interpolated to 4×4×4 wavevectors. The long-ranged forces of the Born charges are left out in this cell, where the filled and empty levels at that k-point, which may be a defect's, lie within 0.5 eV, and the levels there are smeared by 0.05 eV. A mode's diffusivity sums its couplings to the others by the heat flux, and we gave that sum's delta function a Gaussian's standard deviation of 0.37 meV, which is four spacings of the lower half of the modes. The modes have Bose–Einstein statistics, and the structure is frozen at every temperature. Anharmonicity, the long free paths of sound waves, any electrons' heat and a film's interfaces are left out.", "known_error": "It usually reads low, and it failed its check on changes. For about 35 chalcogenide glasses and films at room temperature, it gave a median of about 0.75 of the measured value, and 0.6 to 1.15 for eight in ten. Most bulk selenides read about 0.7, as did Ge₂Sb₂Te₅, the best-measured film, while one laboratory's films and two Te-rich glasses mostly read high. It followed the changes among bulk Ge–Ga–Se glasses, but among like tellurides it did worse than assuming none. Other temperatures are unchecked, and many such glasses soften or crystallise below 600 K.", "at_300_k_w_per_m_k": 0.159, "along_x_y_and_z_at_300_k_w_per_m_k": [0.169, 0.143, 0.163], "by_temperature_w_per_m_k": {"100 K": 0.146, "150 K": 0.153, "200 K": 0.156, "250 K": 0.158, "300 K": 0.159, "400 K": 0.16, "500 K": 0.16, "600 K": 0.16}}, "run_times": ["r²SCAN+rVV10 relaxation, perturbation theory and Allen–Feldman sums in our DFT code (103 atoms): 1,045 s on 16 vCPUs (AMD EPYC)."]}